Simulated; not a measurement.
{"formula": "NaCaB5O9", "space_group": "P2_1/c", "property": "refractive index and optical absorption", "method": {"name": "r²SCAN by independent particles, moved to HSE06's gap, without excitons, local fields, phonons or spin–orbit coupling", "program": "dft", "known_error": "In our tests on 54 crystals with direct gaps over 1.2 eV, it missed the refractive index measured below the gap by 3% on average, while Abbe numbers were about a quarter too high, and absorption near the edge was often only half the measured."}, "notes": ["The onsets share the error of HSE06's gap. In our tests on 19 crystals other than halides to which it gave over 6 eV, HSE06 missed the measured gap, mostly an edge of absorption, by 0.65 eV on average, and was usually too narrow.", "The remaining notes are on the crystal's structure and ground state.", "The gap in r²SCAN is typically 20 to 30% too narrow, by our tests."], "values": {"refractive_index_at_long_wavelengths": 1.59, "electronic_permittivity": 2.51, "refractive_index_at_589_nm": 1.6, "refractive_index_at_589_nm_by_polarisation": {"perpendicular to the ab plane": 1.56, "along b": 1.61, "along a": 1.61}, "birefringence_at_long_wavelengths": 0.05, "birefringence_at_589_nm": 0.052, "abbe_number": 80, "onset_of_direct_absorption_at_1_per_μm_eV": 7.68, "onset_above_band_gap_eV": 0.41, "onset_of_direct_absorption_at_10_per_μm_eV": 8.49, "direct_absorption_at_589_nm_per_μm": 0, "efficiency_of_an_ideal_solar_cell_0.5_μm_thick_by_direct_absorption_percent": 0.0}, "structure": {"cell": {"a": 6.429, "b": 13.825, "c": 7.821, "beta": 108.91}, "sites": [["Na", "4e", 0.0268, 0.0891, 0.3428], ["Ca", "4e", 0.3997, 0.7378, 0.4292], ["B", "4e", 0.0695, 0.1411, 0.8781], ["B", "4e", 0.0928, 0.2457, 0.6277], ["B", "4e", 0.2725, 0.546, 0.7303], ["B", "4e", 0.3532, 0.1097, 0.7392], ["B", "4e", 0.4151, 0.5622, 0.1691], ["O", "4e", 0.0172, 0.7208, 0.7561], ["O", "4e", 0.0252, 0.1694, 0.0418], ["O", "4e", 0.054, 0.5534, 0.6911], ["O", "4e", 0.2558, 0.1886, 0.602], ["O", "4e", 0.2768, 0.0155, 0.659], ["O", "4e", 0.3027, 0.1291, 0.9029], ["O", "4e", 0.3429, 0.654, 0.1482], ["O", "4e", 0.3621, 0.0426, 0.2952], ["O", "4e", 0.4055, 0.6222, 0.7185]], "relaxed_in": "r²SCAN", "starting_structure": "a calculated one from the Open Quantum Materials Database"}, "ground_state": {"method": "r²SCAN", "program": "dft", "energy_above_hull_meV_per_atom": 2, "magnetic_order": "none"}, "notes_on_the_results": {"notes": ["Every transition is moved up by 1.20 eV, which makes the least direct gap 7.28 eV, as in HSE06. That is also its band gap.", "The transition across r²SCAN's least direct gap, at Γ, is weak: its Kane energy 2|p|²/m is 0.11 eV, as a mean over polarisations. The first transition at that point whose mean Kane energy is 1 eV or more lies 1.64 eV higher.", "Direct absorption that is under 1 per μm, but can still matter in a thick piece, begins at the least direct gap of 7.28 eV.", "Some polarisation reaches 1 per μm at 7.58 eV, and at 7.87 eV all of them do, a spread of 0.29 eV. The first polarisation lies at 42° from a and the last at 11° from c, 77° apart.", "Up to 14 eV, the mean ε₂, smoothed by 0.1 eV, has a peak of 2.7 at 10.7 eV."]}, "run_times": {"this_property": ["HSE06 single point with band energies (64 atoms, 10 k-points, bands at 6 k-points): 39 s on 32 vCPUs (AMD EPYC).", "r²SCAN single point with independent-particle optics (64 atoms, 24 k-points, 12-point k-mesh for the optics, 363 bands, k·p interpolation between the k-points): 66 s on 16 vCPUs (AMD EPYC).", "r²SCAN single point with independent-particle optics (64 atoms, 24 k-points, 1 k-point for the optics, 133 empty bands): 34 s on 16 vCPUs (AMD EPYC).", "Together these used 47 vCPU-minutes."]}}